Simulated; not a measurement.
{"formula": "BiSe2", "space_group": "C2/m", "property": "self-trapping of a carrier as a small polaron", "of": {"carrier": "hole"}, "method": {"name": "r²SCAN+rVV10 supercell at one k-point, searched from several distortions in PBEsol, with the carrier's self-interaction avoided by taking its energy from an orbital of the distorted, neutral cell and its forces from a run with a twentieth of it", "program": "VASP 6.6.1, with our DFT code for the permittivities", "known_error": "In 34 cases in oxides and halides, of which only three were free holes, it agreed with measurement on whether a carrier traps itself."}, "notes": ["A starting distortion around a single atom was calculated for Se and Bi.", "The values leave out spin–orbit coupling.", "The remaining notes are on the crystal's structure and ground state.", "The ground state's two gaps alone don't show whether spin–orbit coupling has inverted the bands.", "Without spin–orbit coupling, the gap in r²SCAN+rVV10 of a compound of Pb, Bi or Po can be far wider than the real one, as it is in PbTe and Bi₂Te₃.", "With spin–orbit coupling a gap in r²SCAN+rVV10 is usually too narrow, unless the bands are inverted, so it needn't be nearer the real one than the gap without."], "caution": "The crystal's structure or ground state is in some doubt; see the notes after the results.", "structure": {"cell": {"a": 11.213, "b": 4.103, "c": 8.035, "beta": 107.4}, "sites": [["Bi", "4i", 0.1013, 0, 0.3275], ["Se", "4i", 0.351, 0, 0.3911], ["Se", "4i", 0.3903, 0, 0.9299]], "relaxed_in": "r²SCAN+rVV10", "starting_structure": "a calculated one from the Alexandria database"}, "values": {"trapping_energy_eV": 0.0}, "ground_state": {"method": "r²SCAN+rVV10", "program": "our DFT code", "energy_above_hull_meV_per_atom": 37, "magnetic_order": "none"}, "notes_on_the_results": {"notes": ["The supercell has 48 atoms, and its images lie 11.5 Å apart. In that cell, at one mean-value k-point, away from Γ, VASP relaxed six starting distortions with PBEsol, in which none bound the hole, and then the likeliest of them with r²SCAN+rVV10. In r²SCAN+rVV10, at that k-point, the undistorted cell's highest filled orbital is 84% on Se and 16% on Bi, counting only what lies within spheres about the atoms.", "No self-trapped hole was found. From the likeliest starting structure it spread too far to count as localised in both functionals, even when the forces that it exerts on the atoms were artificially increased. So the trapping energy is given as 0. A large polaron, wider than the cell, isn't ruled out.", "The remaining notes are on the crystal's structure and ground state.", "The crystal's relaxation moved far from the starting structure.", "The crystal's relaxation began in space group P-1 with 6 atoms in the primitive cell, and ended within 0.03 Å of the higher symmetry of space group C2/m.", "Another structure of this formula, one from the Materials Project in space group C2/m too but with its atoms arranged differently, lies 22 meV per atom below the crystal."]}, "run_times": {"this_property": ["Our DFT code, r²SCAN single point, 2 runs (6 atoms): 9 s (64 k-points) and 16 s (216 k-points) on 4 vCPUs (AMD EPYC).", "Our DFT code, r²SCAN single point with band energies (6 atoms, 160 k-points, bands at 371 k-points): 13 s on 16 vCPUs (AMD EPYC).", "Our DFT code, r²SCAN single point with band energies, 4 runs (6 atoms, 160 k-points): from 15 s (bands at 45 k-points) to 19 s (bands at 15 k-points) on 4 vCPUs (AMD EPYC), summing to 71 s.", "Our DFT code, r²SCAN DFPT Γ-point phonons, permittivity and Born charges with their ground state (6 atoms, 160 k-points, 972-point k-mesh for the density and further k-points of its own for the field's response): 88 s on 16 vCPUs (AMD EPYC)."]}}